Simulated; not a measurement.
{"formula": "Ba2NiPt4Ge3", "space_group": "P-4m2", "property": "electric field gradients and quadrupole couplings", "method": {"name": "r²SCAN", "program": "our DFT code", "known_error": "These runs use our DFT code's usual PAW data, as the ground state did."}, "notes": ["The gradients are for atoms at rest. Vzz is the tensor's principal value of largest size. A coupling is the size of eQVzz/h, for the isotope's tabulated quadrupole moment Q (Stone, IAEA, INDC(NDS)-0833, 2021). A site's number counts its element's sites in the structure's order.", "Spin–orbit coupling is left out, which can move the gradients at and beside Pt. In our tests it moved some heavy elements' by next to nothing, and Bi's in Bi₂Se₃ by over half.", "The remaining notes are on the crystal's structure and ground state.", "r²SCAN can give a metal moments that are too large, or that the real one lacks, and can choose the wrong order."], "caution": "Some of these results are doubtful; see the notes after them.", "values": {"sites": {"Ba": {"Vzz_1e21_V_per_m2": 1.73, "asymmetry": 0.15, "isotope": "137Ba", "quadrupole_coupling_size_MHz": 9.9, "highest_NQR_line_MHz": 4.97}, "Ni": {"Vzz_1e21_V_per_m2": -1.18, "asymmetry": 0.02, "isotope": "61Ni", "quadrupole_coupling_size_MHz": 4.64, "highest_NQR_line_MHz": 2.32}, "Pt1": {"Vzz_1e21_V_per_m2": 11.9, "asymmetry": 0.0, "Vzz_axis": "along c"}, "Pt2": {"Vzz_1e21_V_per_m2": 10.8, "asymmetry": 0.04, "Vzz_axis": "along c"}, "Pt3": {"Vzz_1e21_V_per_m2": 13.1, "asymmetry": 0.28, "Vzz_axis": "at right angles to c"}, "Ge1": {"Vzz_1e21_V_per_m2": -6.43, "asymmetry": 0.0, "isotope": "73Ge", "quadrupole_coupling_size_MHz": 30.5, "highest_NQR_line_MHz": 5.08}, "Ge2": {"Vzz_1e21_V_per_m2": -1.59, "asymmetry": 0.25, "isotope": "73Ge", "quadrupole_coupling_size_MHz": 7.55, "highest_NQR_line_MHz": 1.25}}}, "structure": {"cell": {"a": 4.462, "c": 10.269}, "sites": [["Ba", "2g", 0, 0.5, 0.2429], ["Ni", "1a", 0, 0, 0], ["Pt", "1c", 0.5, 0.5, 0.5], ["Pt", "1d", 0, 0, 0.5], ["Pt", "2g", 0, 0.5, 0.8787], ["Ge", "1b", 0.5, 0.5, 0], ["Ge", "2g", 0, 0.5, 0.6221]], "relaxed_in": "r²SCAN", "starting_structure": "a calculated one from the Alexandria database"}, "ground_state": {"method": "r²SCAN", "program": "our DFT code", "energy_above_hull_meV_per_atom": 102, "magnetic_order": "antiferromagnetic"}, "notes_on_the_results": {"notes": ["By Löwdin's projections in our DFT code, Pt1's d orbitals hold 9.01 electrons, and dxy + dx²−y² − (dxz + dyz)/2 − dz² is −0.06, with z along the axis of Vzz; Pt2's d orbitals hold 9.02 electrons, and dxy + dx²−y² − (dxz + dyz)/2 − dz² is −0.05, with z along the axis of Vzz; Pt3's d orbitals hold 9.06 electrons, and dxy + dx²−y² − (dxz + dyz)/2 − dz² is −0.10, with z along the axis of Vzz. These counts move charge from anions to cations, so they compare only between sites with like neighbours, and to about 0.03 electron. A positive imbalance makes Vzz more positive, but uneven p orbitals, which aren't counted, often outweigh it.", "The gradient at Pt1, Pt2 and Pt3 is what is left of large parts that cancel.", "The gradient at Ni is less sure than the known error says. In our repeats of gradients over 0.3 × 10²¹ V/m² that passed our other checks, our DFT code's and VASP's sizes differed by over a quarter at 17 of 48 sites of Ni, against 4% of the sites of most other elements.", "At Ba, Ni, Ge1 and Ge2, a coarser mesh of k-points may change the gradient by up to a quarter, or by 0.04 × 10²¹ V/m² where it is small.", "We haven't compared a gradient at Pt1, Pt2 and Pt3 with measurement, so the known error doesn't cover it.", "The gradients are those of the magnetic state, whose order, uneven filling of the orbitals or slight distortion can give a site a gradient or an asymmetry that the structure's symmetry forbids. Where it makes a site's atoms differ, the largest is given. Vzz runs from +10.2 to +13.1 at Pt3, from +1.15 to +1.73 at Ba and from −1.59 to −0.93 at Ge2. An NQR line leaves out the hyperfine field of that order, which would split it.", "The remaining notes are on the crystal's structure and ground state.", "In its magnetic order, a distortion shifts atoms by up to 0.03 Å, which is averaged out in the structure that is given."]}, "run_times": {"this_property": ["Our DFT code, r²SCAN single point with electric field gradients (20 atoms, 448 k-points, spin-polarised): 3.5 min on 16 vCPUs (Intel Xeon).", "Our DFT code, r²SCAN single point with electric field gradients on a coarser k-mesh as a check (20 atoms, 216 k-points, spin-polarised): 3.8 min on 16 vCPUs (Intel Xeon).", "Our DFT code, r²SCAN single point (20 atoms, 256 k-points, spin-polarised): 2.4 min on 16 vCPUs (AMD EPYC).", "Together these used 2.6 vCPU-hours."]}}